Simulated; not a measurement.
{"formula": "Zr6CON", "space_group": "P4_2nm", "property": "orbital make-up of the electronic states", "method": {"name": "r²SCAN, with Löwdin's projections of the states", "program": "our DFT code", "known_error": "In our tests on 61 crystals, our DFT code and VASP agreed within 0.05 eV on a centre and 1 point on a share nine times in ten, but another choice of orbitals often changes a share by 10 to 60% of itself, and typically moves a centre by 0.1 eV, or by 0.3 for an early metal's d and 0.7 for a metal's p."}, "notes": ["Our DFT code projects the states on free atoms' orbitals, made orthogonal by Löwdin's method, and our own script averages over energy, so counts and shares are approximate.", "A shell's centre is the mean energy of the middle 80% of its filled states, over all its element's atoms, and its marks are the means around their 10% and 90% points. Its count includes its share of the bonds, so a formally empty shell has one too.", "What a shell has below the lowest energy that is counted, as in the 2s bands of N, O and F, is left out, so its count can be short.", "Energies are from the Fermi level, and states are counted down to −12 eV. A shell may have gaps between its marks, so its centre is a mean and needn't be a level. Weight in a distant band can pull a mark far out, and the centre too.", "Densities of states are of both spins, and are converged to about 5%, except beside narrow peaks and in dips. Those at the Fermi level are averaged over about 0.1 eV, so beside a steep edge they take in its tail.", "The rest of the states lies in shells that aren't named, such as most elements' outer s, or in no orbital, as between the atoms. Most metals' empty p shells aren't projected on, so their neighbours' counts and shares take in part of that weight."], "values": {"filled_shells": {"Zr 4d": {"electrons_per_atom": 2.9, "centre_eV": -2.01, "lower_mark_eV": -6.0, "upper_mark_eV": -0.4}, "C 2p": {"electrons_per_atom": 3.3, "centre_eV": -3.37, "lower_mark_eV": -4.3, "upper_mark_eV": -2.2}, "O 2p": {"electrons_per_atom": 4.8, "centre_eV": -7.05, "lower_mark_eV": -7.2, "upper_mark_eV": -5.7}, "N 2p": {"electrons_per_atom": 4.1, "centre_eV": -4.9, "lower_mark_eV": -5.3, "upper_mark_eV": -3.2}}, "states_at_the_fermi_level_per_eV_per_atom": 0.47, "mean_states_per_eV_per_atom_in_ranges_from_the_fermi_level": {"−1.5 to 0 eV": 0.73, "−0.3 to 0 eV": 0.46, "0 to 0.3 eV": 0.42, "0 to 1.5 eV": 0.57}, "shares_at_the_fermi_level_percent": {"Zr 4d": 85, "C 2p": 3, "N 2p": 2, "O 2p": 2, "the rest": 9}, "states_at_the_fermi_level_per_eV_per_atom_of_its_element": {"Zr 4d": 0.59, "C 2p": 0.12, "O 2p": 0.069, "N 2p": 0.079}}, "structure": {"cell": {"a": 5.437, "c": 9.981}, "sites": [["Zr", "4c", 0.2022, 0.2022, 0], ["Zr", "4c", 0.205, 0.205, 0.3303], ["Zr", "4c", 0.2059, 0.2059, 0.664], ["C", "2a", 0, 0, 0.8312], ["O", "2a", 0, 0, 0.4986], ["N", "2a", 0, 0, 0.1645]], "relaxed_in": "r²SCAN", "starting_structure": "a calculated one from the Alexandria database"}, "ground_state": {"method": "r²SCAN", "program": "our DFT code", "energy_above_hull_meV_per_atom": 31, "magnetic_order": "none"}, "notes_on_the_results": {"notes": ["Within 1.5 eV of the Fermi level the density of states, per eV and atom and averaged over about 0.1 eV, is highest (1.21) at −1.10 eV. It stays above half of that from −1.88 to −0.28 eV, which reaches beyond those 1.5 eV. Within 1.5 eV of the Fermi level it is lowest (0.29) at +0.30 eV."]}, "run_times": {"this_property": ["Our DFT code, r²SCAN single point with density of states (18 atoms, 196 k-points, 1,008-point k-mesh for the density of states): 59 s on 16 vCPUs (AMD EPYC)."]}}